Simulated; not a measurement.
{"formula": "AcBr3", "space_group": "P6_3/m", "property": "infrared spectrum", "method": {"name": "r²SCAN+rVV10, from the harmonic vibrations at Γ and the Born charges, with the response to a field in r²SCAN", "program": "dft", "known_error": "In our tests of r²SCAN on 200 measured infrared and Raman lines of 41 crystals, half of the frequencies were within 1.6% and nine in ten within 7%, soft ones worst, but no intensity was compared with a measurement."}, "notes": ["Only a few kinds of bond are examined in naming a mode's motion, so it may also stretch others.", "The lines are at their harmonic, transverse frequencies. Stability away from Γ wasn't calculated. Intensities are areas, averaged over directions and for a mole of the formula as it's written. A relative one has the largest as 100, and is null where symmetry forbids the line. Brackets give the direction of the field that is absorbed. Only the main shares of the kinetic energy are given.", "The values leave out spin–orbit coupling.", "The remaining notes are on the crystal's structure and ground state.", "The gap of a halide in r²SCAN+rVV10 is typically 25 to 35% too narrow, by our tests.", "With spin–orbit coupling a gap in r²SCAN+rVV10 is usually too narrow, so it needn't be nearer the real one than the gap without."], "caution": "Some of these results are doubtful; see the notes after them.", "structure": {"cell": {"a": 8.08, "c": 4.707}, "sites": [["Ac", "2c", "1/3", "2/3", 0.25], ["Br", "6h", 0.3826, 0.0857, 0.25]], "relaxed_in": "r²SCAN+rVV10", "starting_structure": "a measured one from the Crystallography Open Database"}, "values": {"infrared_active_lines": 3, "strongest_line_cm-1": 110, "its_intensity_km_per_mol": 174, "total_intensity_km_per_mol": 414, "highest_polar_longitudinal_frequency_cm-1": 164, "lines": [{"frequency_cm-1": 59, "symmetry": "Bg", "relative_intensity": null, "raman_active": false, "kinetic_energy": "Ac 87%"}, {"frequency_cm-1": 68, "symmetry": "E2g", "relative_intensity": null, "raman_active": true, "kinetic_energy": "Ac 52%, Br 48%"}, {"frequency_cm-1": 76, "symmetry": "Bu", "relative_intensity": null, "raman_active": false, "kinetic_energy": "Br 100%"}, {"frequency_cm-1": 105, "symmetry": "Au (∥ c)", "relative_intensity": 94, "raman_active": false, "kinetic_energy": "Ac 51%, Br 49%", "motion": "stretches Ac–Br"}, {"frequency_cm-1": 105, "symmetry": "E2u", "relative_intensity": null, "raman_active": false, "kinetic_energy": "Br 100%"}, {"frequency_cm-1": 108, "symmetry": "Ag", "relative_intensity": null, "raman_active": true, "kinetic_energy": "Br 100%"}, {"frequency_cm-1": 110, "symmetry": "E1u (⊥ c)", "relative_intensity": 100, "raman_active": false, "kinetic_energy": "Br 58%, Ac 42%", "motion": "stretches Ac–Br"}, {"frequency_cm-1": 112, "symmetry": "E1g", "relative_intensity": null, "raman_active": true, "kinetic_energy": "Br 100%"}, {"frequency_cm-1": 115, "symmetry": "E2g", "relative_intensity": null, "raman_active": true, "kinetic_energy": "Br 57%, Ac 43%"}, {"frequency_cm-1": 121, "symmetry": "E1u (⊥ c)", "relative_intensity": 44, "raman_active": false, "kinetic_energy": "Br 91%", "motion": "stretches Ac–Br"}, {"frequency_cm-1": 126, "symmetry": "Ag", "relative_intensity": null, "raman_active": true, "kinetic_energy": "Br 100%"}, {"frequency_cm-1": 131, "symmetry": "E2g", "relative_intensity": null, "raman_active": true, "kinetic_energy": "Br 95%", "motion": "stretches Ac–Br"}, {"frequency_cm-1": 135, "symmetry": "Bg", "relative_intensity": null, "raman_active": false, "kinetic_energy": "Br 87%", "motion": "stretches Ac–Br"}, {"frequency_cm-1": 155, "symmetry": "Bu", "relative_intensity": null, "raman_active": false, "kinetic_energy": "Br 100%", "motion": "stretches Ac–Br"}]}, "ground_state": {"method": "r²SCAN+rVV10", "program": "dft", "energy_above_hull_meV_per_atom": 0, "magnetic_order": "none"}, "notes_on_the_results": {"notes": ["By symmetry, the optical modes are 2Ag + E1g + 3E2g, seen in Raman spectra alone; Au + 2E1u, seen in infrared spectra alone; and 2Bg + 2Bu + E2u, seen in neither.", "The second strongest line, at 105 cm⁻¹, is 94% as strong as the strongest, so a small error could make them change places.", "The Born charges, as means over directions and each element's atoms, are 3.95 for Ac and −1.32 for Br. A line's dipole needn't follow from the mean Born charges, since their principal values run from −1.77 to −0.71 for Br.", "The remaining notes are on the crystal's structure and ground state.", "Only estimates put some other structures of this formula higher, so one may still be lower. They rest partly on a stored DFT result in the DFT code's r²SCAN+D4, shifted by a fit to the scale of the DFT code's r²SCAN+rVV10, and partly on a structure that a learned potential relaxed, and DFT didn't."]}, "run_times": {"this_property": ["r²SCAN+rVV10 finite-difference Γ-point phonons with their ground state (8 atoms, 45 k-points): 1.9 min on 16 vCPUs (AMD EPYC).", "r²SCAN DFPT permittivity and Born charges with their ground state (8 atoms, 45 k-points, 96-point k-mesh for the field's response in a reduced basis, 640-point k-mesh for the sum of the electric susceptibility): 3.0 min on 4 vCPUs (AMD EPYC).", "Together these used 42 vCPU-minutes."]}}